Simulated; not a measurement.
{"series": "A film of tetragonal (P4mm) BaTiO₃ (001), 21 cation planes thick, ending in BaO, at the polar bulk's lattice, between two like electrodes", "what_changes": "both electrodes", "about": "These values are gathered from the members' own records, and the series may have further members that aren't given here. A pair of members is compared in the methods that have both. The methods disagree on it if two put it in opposite orders, each by more than any stated margin, and it's otherwise too close to tell if one is within that margin. Signs are counted likewise. A percentage is null where the mean size is within the margin. Agreement between methods doesn't show that they're right.", "quantities": [{"quantity": "the electron barrier at the top electrode, with the polarisation pointing towards it, with HSE06's band edges, in eV", "methods_and_checks": ["Each is a shorted, periodic stack at 0 K, relaxed in r²SCAN+rVV10 in VASP from one domain, with interfaces that the learned potential PET-MAD proposed. The other methods are single points on that structure. The electrodes are strained onto the film, by amounts and in cells that can differ between members. An alloy is one ordered arrangement. A stack with an electrode of pure Fe, Co or Ni has collinear spin, and any other has no spin, even if it's magnetic. A barrier is the distance from the Fermi level to the film's band edge, extrapolated to its outermost cations along the straight line of the electrostatic potential at its middle's atoms, whose slope is the field. In a polar (001) fluorite that line is fitted with a tail from each face, which falls to 31% a plane, so its field is the one that the middle would have without the faces' distortions. The values with HSE06's edges are r²SCAN+rVV10's, moved by HSE06's shift of the edge in the film's bulk, so for one bulk their changes are r²SCAN+rVV10's own. These ideal interfaces miss our marks against measured ones, which are rough, oxidised and full of defects. Our 52 barriers with HSE06's edges are a mean of 0.6 eV (28%) off, counting three that we couldn't calculate as wholly wrong, and their changes between electrodes 0.47 eV (94%), with 71% of signs right. In GaN the Fermi level always came out too near the valence band, by up to 1.2 eV. In our own tests, HSE06 in the whole stack differed from its edges alone by a mean of 0.15 eV, and by up to 0.7 (25%). An electrode twice as thick moved two stacks' barriers by up to 0.07 eV (3%), and Quantum ESPRESSO matched VASP's PBEsol barriers to a mean of 0.01 eV (under 1%). Faces of nearly the same energy can have very different barriers, and the search can miss a lower one. Between HfO₂, Hf₀.₅Zr₀.₅O₂ and ZrO₂ on one electrode, beyond the usual shift between those films, 30% of the barriers differed by over 0.25 eV (14% of their mean), and the worst by 2.5 eV, which can reverse the change on switching. So such a difference may come from the face that was found, and not from the film or electrode."], "members": [{"member": "Pt(001)", "note": "Its cell has 16 Å², with an electrode strained by up to 1%.", "HSE06's edges on r²SCAN+rVV10's line-up": 1.46}, {"member": "RuO₂-ended SrRuO₃(001)", "note": "Its cell has 16 Å², with an electrode strained by up to 1%. It has doubts on spin and carriers that may spill into the film in r²SCAN+rVV10.", "HSE06's edges on r²SCAN+rVV10's line-up": 0.66}]}, {"quantity": "the electron barrier at the top electrode, with the polarisation pointing towards it, in eV", "methods_and_checks": ["Each is a shorted, periodic stack at 0 K, relaxed in r²SCAN+rVV10 in VASP from one domain, with interfaces that the learned potential PET-MAD proposed. The other methods are single points on that structure. The electrodes are strained onto the film, by amounts and in cells that can differ between members. An alloy is one ordered arrangement. A stack with an electrode of pure Fe, Co or Ni has collinear spin, and any other has no spin, even if it's magnetic. A barrier is the distance from the Fermi level to the film's band edge, extrapolated to its outermost cations along the straight line of the electrostatic potential at its middle's atoms, whose slope is the field. In a polar (001) fluorite that line is fitted with a tail from each face, which falls to 31% a plane, so its field is the one that the middle would have without the faces' distortions. These ideal interfaces miss our marks against measured ones, which are rough, oxidised and full of defects. Our 52 barriers with HSE06's edges are a mean of 0.6 eV (28%) off, counting three that we couldn't calculate as wholly wrong, and their changes between electrodes 0.47 eV (94%), with 71% of signs right. In GaN the Fermi level always came out too near the valence band, by up to 1.2 eV. In our own tests, HSE06 in the whole stack differed from its edges alone by a mean of 0.15 eV, and by up to 0.7 (25%). An electrode twice as thick moved two stacks' barriers by up to 0.07 eV (3%), and Quantum ESPRESSO matched VASP's PBEsol barriers to a mean of 0.01 eV (under 1%). Faces of nearly the same energy can have very different barriers, and the search can miss a lower one. Between HfO₂, Hf₀.₅Zr₀.₅O₂ and ZrO₂ on one electrode, beyond the usual shift between those films, 30% of the barriers differed by over 0.25 eV (14% of their mean), and the worst by 2.5 eV, which can reverse the change on switching. So such a difference may come from the face that was found, and not from the film or electrode."], "members": [{"member": "Pt(001)", "note": "Its cell has 16 Å², with an electrode strained by up to 1%.", "r²SCAN+rVV10": 1.07, "PBEsol": 0.88, "LDA": 0.79, "RPBE": 0.92, "TASK": 1.29}, {"member": "RuO₂-ended SrRuO₃(001)", "note": "Its cell has 16 Å², with an electrode strained by up to 1%. It has doubts on spin and carriers that may spill into the film in r²SCAN+rVV10.", "r²SCAN+rVV10": 0.27, "PBEsol": 0.05, "LDA": 0.01, "RPBE": 0.11, "TASK": 0.39}], "agreement": {"margin": 0.05, "all methods": {"on_each_member's_sign": {"agree": 1, "disagree": 0, "too_close_to_tell": 1}, "on_each_pair's_order": {"agree": 1, "disagree": 0}}, "PBEsol against r²SCAN+rVV10": {"on_each_member's_sign": {"agree": 1, "disagree": 0, "too_close_to_tell": 1}, "on_each_pair's_order": {"agree": 1, "disagree": 0}, "mean_difference": -0.205, "mean_absolute_difference_as_percent_of_the_mean_size": 30.6, "mean_absolute_difference_in_changes_between_members_as_percent_of_their_mean_size": 3.7}, "LDA against r²SCAN+rVV10": {"on_each_member's_sign": {"agree": 1, "disagree": 0, "too_close_to_tell": 1}, "on_each_pair's_order": {"agree": 1, "disagree": 0}, "mean_difference": -0.27, "mean_absolute_difference_as_percent_of_the_mean_size": 40.3, "mean_absolute_difference_in_changes_between_members_as_percent_of_their_mean_size": 2.5}, "RPBE against r²SCAN+rVV10": {"on_each_member's_sign": {"agree": 2, "disagree": 0}, "on_each_pair's_order": {"agree": 1, "disagree": 0}, "mean_difference": -0.155, "mean_absolute_difference_as_percent_of_the_mean_size": 23.1, "mean_absolute_difference_in_changes_between_members_as_percent_of_their_mean_size": 1.3}, "TASK against r²SCAN+rVV10": {"on_each_member's_sign": {"agree": 2, "disagree": 0}, "on_each_pair's_order": {"agree": 1, "disagree": 0}, "mean_difference": 0.17, "mean_absolute_difference_as_percent_of_the_mean_size": 25.4, "mean_absolute_difference_in_changes_between_members_as_percent_of_their_mean_size": 12.5}}}, {"quantity": "the electron barrier at the top electrode, with the polarisation pointing away from it, with HSE06's band edges, in eV", "methods_and_checks": ["Each is a shorted, periodic stack at 0 K, relaxed in r²SCAN+rVV10 in VASP from one domain, with interfaces that the learned potential PET-MAD proposed. The other methods are single points on that structure. The electrodes are strained onto the film, by amounts and in cells that can differ between members. An alloy is one ordered arrangement. A stack with an electrode of pure Fe, Co or Ni has collinear spin, and any other has no spin, even if it's magnetic. A barrier is the distance from the Fermi level to the film's band edge, extrapolated to its outermost cations along the straight line of the electrostatic potential at its middle's atoms, whose slope is the field. In a polar (001) fluorite that line is fitted with a tail from each face, which falls to 31% a plane, so its field is the one that the middle would have without the faces' distortions. The values with HSE06's edges are r²SCAN+rVV10's, moved by HSE06's shift of the edge in the film's bulk, so for one bulk their changes are r²SCAN+rVV10's own. These ideal interfaces miss our marks against measured ones, which are rough, oxidised and full of defects. Our 52 barriers with HSE06's edges are a mean of 0.6 eV (28%) off, counting three that we couldn't calculate as wholly wrong, and their changes between electrodes 0.47 eV (94%), with 71% of signs right. In GaN the Fermi level always came out too near the valence band, by up to 1.2 eV. In our own tests, HSE06 in the whole stack differed from its edges alone by a mean of 0.15 eV, and by up to 0.7 (25%). An electrode twice as thick moved two stacks' barriers by up to 0.07 eV (3%), and Quantum ESPRESSO matched VASP's PBEsol barriers to a mean of 0.01 eV (under 1%). Faces of nearly the same energy can have very different barriers, and the search can miss a lower one. Between HfO₂, Hf₀.₅Zr₀.₅O₂ and ZrO₂ on one electrode, beyond the usual shift between those films, 30% of the barriers differed by over 0.25 eV (14% of their mean), and the worst by 2.5 eV, which can reverse the change on switching. So such a difference may come from the face that was found, and not from the film or electrode."], "members": [{"member": "Pt(001)", "note": "Its cell has 16 Å², with an electrode strained by up to 1%.", "HSE06's edges on r²SCAN+rVV10's line-up": 1.0}, {"member": "RuO₂-ended SrRuO₃(001)", "note": "Its cell has 16 Å², with an electrode strained by up to 1%. It has doubts on spin and carriers that may spill into the film in r²SCAN+rVV10.", "HSE06's edges on r²SCAN+rVV10's line-up": 1.51}]}, {"quantity": "the electron barrier at the top electrode, with the polarisation pointing away from it, in eV", "methods_and_checks": ["Each is a shorted, periodic stack at 0 K, relaxed in r²SCAN+rVV10 in VASP from one domain, with interfaces that the learned potential PET-MAD proposed. The other methods are single points on that structure. The electrodes are strained onto the film, by amounts and in cells that can differ between members. An alloy is one ordered arrangement. A stack with an electrode of pure Fe, Co or Ni has collinear spin, and any other has no spin, even if it's magnetic. A barrier is the distance from the Fermi level to the film's band edge, extrapolated to its outermost cations along the straight line of the electrostatic potential at its middle's atoms, whose slope is the field. In a polar (001) fluorite that line is fitted with a tail from each face, which falls to 31% a plane, so its field is the one that the middle would have without the faces' distortions. These ideal interfaces miss our marks against measured ones, which are rough, oxidised and full of defects. Our 52 barriers with HSE06's edges are a mean of 0.6 eV (28%) off, counting three that we couldn't calculate as wholly wrong, and their changes between electrodes 0.47 eV (94%), with 71% of signs right. In GaN the Fermi level always came out too near the valence band, by up to 1.2 eV. In our own tests, HSE06 in the whole stack differed from its edges alone by a mean of 0.15 eV, and by up to 0.7 (25%). An electrode twice as thick moved two stacks' barriers by up to 0.07 eV (3%), and Quantum ESPRESSO matched VASP's PBEsol barriers to a mean of 0.01 eV (under 1%). Faces of nearly the same energy can have very different barriers, and the search can miss a lower one. Between HfO₂, Hf₀.₅Zr₀.₅O₂ and ZrO₂ on one electrode, beyond the usual shift between those films, 30% of the barriers differed by over 0.25 eV (14% of their mean), and the worst by 2.5 eV, which can reverse the change on switching. So such a difference may come from the face that was found, and not from the film or electrode."], "members": [{"member": "Pt(001)", "note": "Its cell has 16 Å², with an electrode strained by up to 1%.", "r²SCAN+rVV10": 0.61, "PBEsol": 0.48, "LDA": 0.43, "RPBE": 0.51, "TASK": 0.77}, {"member": "RuO₂-ended SrRuO₃(001)", "note": "Its cell has 16 Å², with an electrode strained by up to 1%. It has doubts on spin and carriers that may spill into the film in r²SCAN+rVV10.", "r²SCAN+rVV10": 1.11, "PBEsol": 0.82, "LDA": 0.77, "RPBE": 0.89, "TASK": 1.33}], "agreement": {"margin": 0.05, "all methods": {"on_each_member's_sign": {"agree": 2, "disagree": 0}, "on_each_pair's_order": {"agree": 1, "disagree": 0}}, "PBEsol against r²SCAN+rVV10": {"on_each_member's_sign": {"agree": 2, "disagree": 0}, "on_each_pair's_order": {"agree": 1, "disagree": 0}, "mean_difference": -0.21, "mean_absolute_difference_as_percent_of_the_mean_size": 24.4, "mean_absolute_difference_in_changes_between_members_as_percent_of_their_mean_size": 32.0}, "LDA against r²SCAN+rVV10": {"on_each_member's_sign": {"agree": 2, "disagree": 0}, "on_each_pair's_order": {"agree": 1, "disagree": 0}, "mean_difference": -0.26, "mean_absolute_difference_as_percent_of_the_mean_size": 30.2, "mean_absolute_difference_in_changes_between_members_as_percent_of_their_mean_size": 32.0}, "RPBE against r²SCAN+rVV10": {"on_each_member's_sign": {"agree": 2, "disagree": 0}, "on_each_pair's_order": {"agree": 1, "disagree": 0}, "mean_difference": -0.16, "mean_absolute_difference_as_percent_of_the_mean_size": 18.6, "mean_absolute_difference_in_changes_between_members_as_percent_of_their_mean_size": 24.0}, "TASK against r²SCAN+rVV10": {"on_each_member's_sign": {"agree": 2, "disagree": 0}, "on_each_pair's_order": {"agree": 1, "disagree": 0}, "mean_difference": 0.19, "mean_absolute_difference_as_percent_of_the_mean_size": 22.1, "mean_absolute_difference_in_changes_between_members_as_percent_of_their_mean_size": 12.0}}}, {"quantity": "the upward polarisation in the film's middle, as a share of the bulk's at the same strain, after relaxing from the upward state", "methods_and_checks": ["Each is a shorted, periodic stack at 0 K, relaxed in r²SCAN+rVV10 in VASP from one domain, with interfaces that the learned potential PET-MAD proposed. The other methods are single points on that structure. The electrodes are strained onto the film, by amounts and in cells that can differ between members. An alloy is one ordered arrangement. A stack with an electrode of pure Fe, Co or Ni has collinear spin, and any other has no spin, even if it's magnetic. The barriers' changes on switching also miss our mark. Eight are a mean of 0.7 eV (130%) from measured ones, which is worse than guessing no change. SrRuO₃'s screening length on BaTiO₃ is 2.1 and 3.4 times two measured ones. An electrode twice as thick moved two stacks' changes by 0.05 eV (14 and 10%). Faces of nearly the same energy can have very different barriers, and the search can miss a lower one. Between HfO₂, Hf₀.₅Zr₀.₅O₂ and ZrO₂ on one electrode, beyond the usual shift between those films, 30% of the barriers differed by over 0.25 eV (14% of their mean), and the worst by 2.5 eV, which can reverse the change on switching. So such a difference may come from the face that was found, and not from the film or electrode."], "members": [{"member": "Pt(001)", "note": "Its cell has 16 Å², with an electrode strained by up to 1%.", "r²SCAN+rVV10": 1.1}, {"member": "RuO₂-ended SrRuO₃(001)", "note": "Its cell has 16 Å², with an electrode strained by up to 1%. It has doubts on spin and carriers that may spill into the film in r²SCAN+rVV10.", "r²SCAN+rVV10": 0.72}]}, {"quantity": "the top electrode's electron barrier with the polarisation pointing away from it, less that with it pointing towards it, in eV", "methods_and_checks": ["Each is a shorted, periodic stack at 0 K, relaxed in r²SCAN+rVV10 in VASP from one domain, with interfaces that the learned potential PET-MAD proposed. The other methods are single points on that structure. The electrodes are strained onto the film, by amounts and in cells that can differ between members. An alloy is one ordered arrangement. A stack with an electrode of pure Fe, Co or Ni has collinear spin, and any other has no spin, even if it's magnetic. A barrier is the distance from the Fermi level to the film's band edge, extrapolated to its outermost cations along the straight line of the electrostatic potential at its middle's atoms, whose slope is the field. In a polar (001) fluorite that line is fitted with a tail from each face, which falls to 31% a plane, so its field is the one that the middle would have without the faces' distortions. A cubic electrode on a perovskite starts from one registry in both polarities, and otherwise each polarity has its own lowest interfaces. A change in their bonding can outweigh the imperfect screening, and reverse the sign. The barriers' changes on switching also miss our mark. Eight are a mean of 0.7 eV (130%) from measured ones, which is worse than guessing no change. SrRuO₃'s screening length on BaTiO₃ is 2.1 and 3.4 times two measured ones. An electrode twice as thick moved two stacks' changes by 0.05 eV (14 and 10%). Faces of nearly the same energy can have very different barriers, and the search can miss a lower one. Between HfO₂, Hf₀.₅Zr₀.₅O₂ and ZrO₂ on one electrode, beyond the usual shift between those films, 30% of the barriers differed by over 0.25 eV (14% of their mean), and the worst by 2.5 eV, which can reverse the change on switching. So such a difference may come from the face that was found, and not from the film or electrode."], "members": [{"member": "Pt(001)", "note": "Its cell has 16 Å², with an electrode strained by up to 1%.", "r²SCAN+rVV10": -0.46, "PBEsol": -0.41, "LDA": -0.36, "RPBE": -0.4, "TASK": -0.52}, {"member": "RuO₂-ended SrRuO₃(001)", "note": "Its cell has 16 Å², with an electrode strained by up to 1%. It has doubts on spin and carriers that may spill into the film in r²SCAN+rVV10.", "r²SCAN+rVV10": 0.85, "PBEsol": 0.76, "LDA": 0.76, "RPBE": 0.79, "TASK": 0.95}], "agreement": {"margin": 0.05, "all methods": {"on_each_member's_sign": {"agree": 2, "disagree": 0}, "on_each_pair's_order": {"agree": 1, "disagree": 0}}, "PBEsol against r²SCAN+rVV10": {"on_each_member's_sign": {"agree": 2, "disagree": 0}, "on_each_pair's_order": {"agree": 1, "disagree": 0}, "mean_difference": -0.02, "mean_absolute_difference_as_percent_of_the_mean_size": 10.7, "mean_absolute_difference_in_changes_between_members_as_percent_of_their_mean_size": 10.7}, "LDA against r²SCAN+rVV10": {"on_each_member's_sign": {"agree": 2, "disagree": 0}, "on_each_pair's_order": {"agree": 1, "disagree": 0}, "mean_difference": 0.005, "mean_absolute_difference_as_percent_of_the_mean_size": 14.5, "mean_absolute_difference_in_changes_between_members_as_percent_of_their_mean_size": 14.5}, "RPBE against r²SCAN+rVV10": {"on_each_member's_sign": {"agree": 2, "disagree": 0}, "on_each_pair's_order": {"agree": 1, "disagree": 0}, "mean_difference": 0.0, "mean_absolute_difference_as_percent_of_the_mean_size": 9.2, "mean_absolute_difference_in_changes_between_members_as_percent_of_their_mean_size": 9.2}, "TASK against r²SCAN+rVV10": {"on_each_member's_sign": {"agree": 2, "disagree": 0}, "on_each_pair's_order": {"agree": 1, "disagree": 0}, "mean_difference": 0.02, "mean_absolute_difference_as_percent_of_the_mean_size": 12.2, "mean_absolute_difference_in_changes_between_members_as_percent_of_their_mean_size": 12.2}}}, {"quantity": "the top electrode's effective screening length, in Å", "methods_and_checks": ["Each is a shorted, periodic stack at 0 K, relaxed in r²SCAN+rVV10 in VASP from one domain, with interfaces that the learned potential PET-MAD proposed. The other methods are single points on that structure. The electrodes are strained onto the film, by amounts and in cells that can differ between members. An alloy is one ordered arrangement. A stack with an electrode of pure Fe, Co or Ni has collinear spin, and any other has no spin, even if it's magnetic. A barrier is the distance from the Fermi level to the film's band edge, extrapolated to its outermost cations along the straight line of the electrostatic potential at its middle's atoms, whose slope is the field. In a polar (001) fluorite that line is fitted with a tail from each face, which falls to 31% a plane, so its field is the one that the middle would have without the faces' distortions. The effective screening length is ε₀ times the barrier's change on switching, over the displacement field's. A cubic electrode on a perovskite starts from one registry in both polarities, and otherwise each polarity has its own lowest interfaces. A change in their bonding can outweigh the imperfect screening, and reverse the sign. The barriers' changes on switching also miss our mark. Eight are a mean of 0.7 eV (130%) from measured ones, which is worse than guessing no change. SrRuO₃'s screening length on BaTiO₃ is 2.1 and 3.4 times two measured ones. An electrode twice as thick moved two stacks' changes by 0.05 eV (14 and 10%). Faces of nearly the same energy can have very different barriers, and the search can miss a lower one. Between HfO₂, Hf₀.₅Zr₀.₅O₂ and ZrO₂ on one electrode, beyond the usual shift between those films, 30% of the barriers differed by over 0.25 eV (14% of their mean), and the worst by 2.5 eV, which can reverse the change on switching. So such a difference may come from the face that was found, and not from the film or electrode."], "members": [{"member": "Pt(001)", "note": "Its cell has 16 Å², with an electrode strained by up to 1%.", "r²SCAN+rVV10": -0.053}, {"member": "RuO₂-ended SrRuO₃(001)", "note": "Its cell has 16 Å², with an electrode strained by up to 1%. It has doubts on spin and carriers that may spill into the film in r²SCAN+rVV10.", "r²SCAN+rVV10": 0.158}]}, {"quantity": "the field along the polarisation, in MV/cm", "methods_and_checks": ["Each is a shorted, periodic stack at 0 K, relaxed in r²SCAN+rVV10 in VASP from one domain, with interfaces that the learned potential PET-MAD proposed. The other methods are single points on that structure. The electrodes are strained onto the film, by amounts and in cells that can differ between members. An alloy is one ordered arrangement. A stack with an electrode of pure Fe, Co or Ni has collinear spin, and any other has no spin, even if it's magnetic. A barrier is the distance from the Fermi level to the film's band edge, extrapolated to its outermost cations along the straight line of the electrostatic potential at its middle's atoms, whose slope is the field. In a polar (001) fluorite that line is fitted with a tail from each face, which falls to 31% a plane, so its field is the one that the middle would have without the faces' distortions. A cubic electrode on a perovskite starts from one registry in both polarities, and otherwise each polarity has its own lowest interfaces. A change in their bonding can outweigh the imperfect screening, and reverse the sign. The barriers' changes on switching also miss our mark. Eight are a mean of 0.7 eV (130%) from measured ones, which is worse than guessing no change. SrRuO₃'s screening length on BaTiO₃ is 2.1 and 3.4 times two measured ones. An electrode twice as thick moved two stacks' changes by 0.05 eV (14 and 10%). Faces of nearly the same energy can have very different barriers, and the search can miss a lower one. Between HfO₂, Hf₀.₅Zr₀.₅O₂ and ZrO₂ on one electrode, beyond the usual shift between those films, 30% of the barriers differed by over 0.25 eV (14% of their mean), and the worst by 2.5 eV, which can reverse the change on switching. So such a difference may come from the face that was found, and not from the film or electrode."], "members": [{"member": "Pt(001)", "note": "Its cell has 16 Å², with an electrode strained by up to 1%.", "r²SCAN+rVV10": 1.12, "PBEsol": 1.0, "LDA": 0.88, "RPBE": 0.99, "TASK": 1.27}, {"member": "RuO₂-ended SrRuO₃(001)", "note": "Its cell has 16 Å², with an electrode strained by up to 1%. It has doubts on spin and carriers that may spill into the film in r²SCAN+rVV10.", "r²SCAN+rVV10": -2.1, "PBEsol": -1.89, "LDA": -1.89, "RPBE": -1.96, "TASK": -2.35}], "agreement": {"margin": 0.3, "all methods": {"on_each_member's_sign": {"agree": 2, "disagree": 0}, "on_each_pair's_order": {"agree": 1, "disagree": 0}}, "PBEsol against r²SCAN+rVV10": {"on_each_member's_sign": {"agree": 2, "disagree": 0}, "on_each_pair's_order": {"agree": 1, "disagree": 0}, "mean_difference": 0.045, "mean_absolute_difference_as_percent_of_the_mean_size": 10.2, "mean_absolute_difference_in_changes_between_members_as_percent_of_their_mean_size": 10.2}, "LDA against r²SCAN+rVV10": {"on_each_member's_sign": {"agree": 2, "disagree": 0}, "on_each_pair's_order": {"agree": 1, "disagree": 0}, "mean_difference": -0.015, "mean_absolute_difference_as_percent_of_the_mean_size": 14.0, "mean_absolute_difference_in_changes_between_members_as_percent_of_their_mean_size": 14.0}, "RPBE against r²SCAN+rVV10": {"on_each_member's_sign": {"agree": 2, "disagree": 0}, "on_each_pair's_order": {"agree": 1, "disagree": 0}, "mean_difference": 0.005, "mean_absolute_difference_as_percent_of_the_mean_size": 8.4, "mean_absolute_difference_in_changes_between_members_as_percent_of_their_mean_size": 8.4}, "TASK against r²SCAN+rVV10": {"on_each_member's_sign": {"agree": 2, "disagree": 0}, "on_each_pair's_order": {"agree": 1, "disagree": 0}, "mean_difference": -0.05, "mean_absolute_difference_as_percent_of_the_mean_size": 12.4, "mean_absolute_difference_in_changes_between_members_as_percent_of_their_mean_size": 12.4}}}]}